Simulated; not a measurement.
{"formula": "CrFe14Si", "space_group": "Cmmm", "property": "Bader charges", "method": {"name": "r²SCAN, with Bader's analysis of the density", "program": "our DFT code", "known_error": "In our tests on over 100 crystals, our DFT code's and VASP's mean charges of an element differed by 0.01 e in the median, and by about 0.3 e at most, in perchlorates, where our DFT code's match a calculation with all the electrons."}, "notes": ["Sites are numbered by element in the order of the structure's list, and are given only where an element's atoms differ by 0.05 e or more.", "A Bader charge is not an oxidation state: in a salt it's usually smaller, and in an alloy it also counts how the atoms share the space.", "Our own script averages the atoms' charges, and gives any maximum of the density on a bond between two like atoms of a non-metal or metalloid to those atoms.", "Electrons between the atoms, as in an electride, count as an atom's unless the density has a maximum there.", "The remaining notes are on the crystal's structure and ground state.", "r²SCAN puts the magnetic metals Cr, Fe and Co too low in energy beside many of their compounds, so one that has been made can seem unstable, most of all where that element is among its competing phases.", "r²SCAN can give a metal moments that are too large, or that the real one lacks, and can choose the wrong order."], "structure": {"cell": {"a": 5.877, "b": 7.997, "c": 7.985}, "sites": [["Cr", "2a", 0, 0, 0], ["Fe", "2c", 0.5, 0, 0.5], ["Fe", "2d", 0, 0, 0.5], ["Fe", "4e", 0.25, 0.25, 0], ["Fe", "4f", 0.25, 0.25, 0.5], ["Fe", "8n", 0, 0.2536, 0.2463], ["Fe", "8o", 0.2495, 0, 0.2523], ["Si", "2b", 0.5, 0, 0]], "relaxed_in": "r²SCAN", "starting_structure": "a calculated one from the Alexandria database"}, "values": {"mean_charges_e": {"Cr": 0.54, "Fe": -0.01, "Si": -0.4}, "charges_of_unlike_sites_e": {"Fe1": 0.01, "Fe2": -0.01, "Fe3": -0.08, "Fe4": 0.04, "Fe5": 0.02, "Fe6": -0.03}, "mean_basin_volumes_Å3": {"Cr": 10.8, "Fe": 11.6, "Si": 13.9}}, "ground_state": {"method": "r²SCAN", "program": "our DFT code", "energy_above_hull_meV_per_atom": 38, "magnetic_order": "ferrimagnetic"}, "run_times": {"this_property": ["Our DFT code, r²SCAN single point with Bader charges (16 atoms, 1,152 k-points, spin-polarised): 2.4 min on 16 vCPUs (AMD EPYC)."]}}